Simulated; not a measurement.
{"fragment": "CH2CH", "formula": "C2H3", "face": "Mo₅Si₃(110)", "about": "Part of a network of reactions for the thermal atomic layer deposition of Mo5Si3 on itself. The slab was cut from the crystal at rev-vdW-DF2's lattice (a = 9.661, c = 4.905 Å), and is 6.8 Å thick, with its lowest 39% of atoms held and Si outermost. In rev-vdW-DF2 it had the lowest surface energy of 18 endings of 3 low-index faces that aren't polar, each in its smallest cell, at chemical potentials midway between those of the film's equilibria with its two neighbouring solids. In rev-vdW-DF2's tests of this slab with Cl, CO and an adatom, a finer k-mesh than the energies' moved an energy of adsorption by up to 0.01 eV (0.7%), a wider cell (where the site was the same) by 0.010 eV (0.5%), and more held layers by 0.11 eV (5.8%), where the percentages are of those energies' mean size.", "method": "Plane-wave PAW DFT. rev-vdW-DF2 made the structures and vibrations, from starts that learned potentials proposed, and r²SCAN+rVV10, optB88-vdW and RPBE are single points on those structures. optB88-vdW is close kin to rev-vdW-DF2, so their agreement shows little, and RPBE has no dispersion, so it binds large fragments too weakly. A star marks what is adsorbed. Each fragment is alone in its cell on a clean face, where a film that grows is crowded and rough. Energies are electronic, with no zero-point energy unless they say so. The slab is Mo30Si24, with its lowest 21 atoms held, in a cell of 1.01 nm² by 22.5 Å, with a dipole correction. Its k-mesh is 2×2 shifted for structures and 3×3 for energies, which are extrapolated from a Gaussian smearing of 0.2 eV. Each energy had a search for lower electronic states. rev-vdW-DF2's also tested for a magnet, and the other methods have spin only where it found one. Free molecules and solids were relaxed in rev-vdW-DF2 too, in cells and meshes of their own, and each method has one cutoff for them and the slab. Atoms count as bonded within 1.22 times the sum of their covalent radii plus 0.1 Å, and hollows of different stacking aren't told apart. Wavenumbers are with the slab held still, so by the reduced mass the stretch of a bond to one of its atoms is too low, by up to about half where that atom is much the lighter.", "search": "The learned potential PET-MAD relaxed 40 starts, which were made by docking it at random sites. It then tried 16 changes to the lowest. Another learned potential relaxed 96 more starts. DFT relaxed 5 of the proposed structures.", "known_errors": ["Against 9 binding energies of H, O and small molecules on Ru, Rh and Ir, derived from measurements, the mean absolute error was 0.33 eV (29% of the mean size) in rev-vdW-DF2, 0.49 (43%) in r²SCAN+rVV10, 0.33 (29%) in optB88-vdW and 0.29 (25%) in RPBE. In rev-vdW-DF2, all of them were too strong. RPBE's error is mostly that of NH₃ and two alkanes, which it binds too weakly or not at all. In rev-vdW-DF2, 7 differences between them of over 0.2 eV (0.61 on average) were 25% off, and 100% had the right sign. So rev-vdW-DF2 missed our pass mark (0.2 eV and 25%, with differences under 50% off and 85% right in sign). Trends between faces are barely tested. No measured case had a halogen, a precursor or a large ligand, or was on Mo or a compound.", "A random 75 early fragments were searched again, about three times as hard and from another seed. In rev-vdW-DF2 that found a state over 0.1 eV lower (3% of a mean formation energy) in 6 of them, by at most 0.8 eV. The larger ones among them had had about 50 to 65 starts on PET-MAD, where later ones have 112."], "formation_energy_eV": {"reaction": "2 CH4(g) → CH2CH* + 2.5 H2(g)", "rev-vdW-DF2": 1.62, "r²SCAN+rVV10": 1.85, "optB88-vdW": 1.6, "RPBE": 2.36, "range": "0.76 eV, 41% of their mean size (0.25 eV without RPBE)", "signs": "agree"}, "in_rev-vdW-DF2": {"bonded": "C to 2 Mo; C to 1 Mo", "bonds_to_the_slab_Å": {"C1–Mo(s)": [2.11, 2.33], "C3–Mo(s)": [2.42]}, "own_bonds_Å": {"C1–H2": 1.1, "C1–C3": 1.4, "C3–H4": 1.09, "C3–H5": 1.1}, "bader_charge_e": -0.54, "bader_charges_e": {"C1": -0.45, "H2": 0.02, "C3": -0.17, "H4": 0.03, "H5": 0.03}, "work_function_eV": {"clean": 4.92, "with_it": 4.69}, "d_band_centre_of_the_bonded_atoms_when_clean_eV": -0.32, "largest_move_of_a_slab_atom_Å": 0.21, "wavenumbers_cm-1": "132 243 289 338 495 662 856 925 949 1200 1269 1445 2935 2985 3059", "poses_and_their_eV_above_it_on_the_structures_mesh": [["C to 1 Mo and 1 Si; C to 1 Si", -0.01], ["C to 2 Mo; C to 1 Mo", 0.0], ["C to 2 Mo; C to 1 Si", 0.22], ["C to 2 Mo and 1 Si; H to 1 Mo; C to 1 Mo", 0.29], ["C to 2 Si; C to 1 Mo", 0.35]], "structure_Å": "C1 0.00 0.00 0.90; H2 -0.77 0.62 1.39; C3 1.27 0.13 1.46; H4 2.02 -0.67 1.38; H5 1.44 0.83 2.29; Mo(s) 1.26 0.95 -0.81; Mo(s) -0.60 -1.02 -0.85"}, "run_times": ["a search for a fragment's poses with the learned potential PET-MAD (59 atoms): 194 s on 16 vCPUs (Intel Xeon).", "relaxations with a learned potential, and not DFT (59 atoms): 9 s on one shared H100.", "rev-vdW-DF2 relaxation of a slab, 6 runs (54 to 59 atoms): 20 to 147 s each on 16 vCPUs (AMD EPYC, Intel Xeon).", "rev-vdW-DF2 single point on a slab, with a search for lower electronic states, 4 runs (54 to 59 atoms): 14 to 327 s each on 16 vCPUs (AMD EPYC, Intel Xeon).", "r²SCAN+rVV10 single point on a slab, with a search for lower electronic states, 2 runs (54 to 59 atoms): 105 to 128 s each on 16 vCPUs (Intel Xeon).", "optB88-vdW single point on a slab, with a search for lower electronic states, 2 runs (54 to 59 atoms): 19 to 63 s each on 16 vCPUs (AMD EPYC, Intel Xeon).", "RPBE single point on a slab, with a search for lower electronic states, 2 runs (54 to 59 atoms): 16 to 24 s each on 16 vCPUs (AMD EPYC).", "rev-vdW-DF2 force constants of an adsorbate by finite differences in the DFT code (59 atoms): 319 s on 16 vCPUs (AMD EPYC)."]}